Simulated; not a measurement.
{"material": "amorphous Si₀.₉Sc₀.₁O₁.₉₅ on Si", "family": "amorphous insulators on silicon, germanium and other cubic channels", "design": {"channel": "Si", "host": "Si", "guest": "Sc", "share": 0.1, "nitrogen": 0}, "what": "one periodic stack of amorphous Si₀.₉Sc₀.₁O₁.₉₅ and Si(001), with two interfaces", "formula": "Sc4O100Si127", "method": "A stack is periodic, with two abrupt interfaces on Si(001), and has no native oxide, interlayer, hydrogen or fixed charge. The insulator has just enough extra anions to take the electrons of the faces' cut bonds. The insulator was melted and quenched between the faces by the learned potential PET-MAD, with every mass set to 25 u, under restraints that keep the channel whole, its back bonds free of anions, the anions apart and the film unpolarised. Then r²SCAN relaxed it for up to about eight steps at one k-point, with the channel's inner planes held, and lined up the two sides by the potentials at their atoms. The insulator's edges are medians over 6 cells of the glass alone, which PET-MAD quenched and r²SCAN relaxed. They are from PBE0 with 1/ε∞ of exact exchange, in one snapshot of PET-MAD's zero-point and 300 K vibrations. The channel's edges are HSE06's at r²SCAN's lattice, with the valence edge raised as spin–orbit coupling raises r²SCAN's. The code is our DFT code, but for the channel's lattice and spin–orbit shift and the glass's ε∞, which are VASP's.", "check_against_measurements": {"summary": "This method failed its check, against internal photoemission from one group on 12 channels and photoemission from seven groups on silicon. Between channels, a change in the insulator's conduction edge over the channel's valence edge was 0.68 eV off (root mean square), where 0.5 was allowed and predicting no change gives 0.70. A change of insulator was 0.69 eV off for electrons, against 0.64, and 0.87 for holes, against 0.92. Without silica, both were about twice as far off as predicting no change. Against internal photoemission, the conduction edges of insulators other than silica lay 0.5 eV too low on silicon, on average, and 0.5 eV too high on germanium. Barriers for holes were 0.7 eV too high on average, and Al₂O₃'s and HfO₂'s on silicon 0.9 to 2.3 eV too high. Nine of the alloy channels weren't compared, SiGe among them. The channel's gap, which the barrier for electrons subtracts, is unchecked, as are the density, the permittivity and the bonds.", "properties": {}}, "caveats": ["The potential feels no long-range field, and it sets where the ions near the interface end up, and so the interface's dipole. Melting eight pairs again in r²SCAN moved their mean barriers by up to 0.7 eV, and the standard errors leave that out.", "A stack has a gap if r²SCAN gives it over 0.3 eV at its one k-point. The others are averaged in, and the mean is unsound if they are the majority.", "By our own rule, a cell is partly crystallised if its cations' strongest Bragg peak is over half a perfect crystal's. Glassy ones have 0.15 to 0.4 of it, and some lie between.", "The hybrid's gaps of these glasses can miss those of real films by about 2 eV either way. Silica's is 9.9 eV against a measured 8.9 (Afanas'ev and Stesmans, 2000)."], "against_photoemission": "This very pair wasn't compared. In the check's SiO₂ on Si, the insulator's conduction edge over the channel's valence edge is 0.11 eV below the median of 3 series of measurements (whose values span 0.2 eV), and the barrier for holes is 1.13 eV above the median of 5 series of measurements (whose values span 0.5 eV). This design may miss by another amount.", "this_stack": {"electron_barrier_ev": 3.538, "hole_barrier_ev": 4.469, "r2scan_gap_at_one_k_point_ev": 1.052}, "mean_of_all_stacks": {"electron_barrier_ev": 2.849, "hole_barrier_ev": 5.161, "percent_with_a_gap": 90.0}, "partly_crystallised": false, "strongest_bragg_peak_of_the_cations": 0.174, "mean_atom_of_the_channel_faces": {"bonds_to_insulator_anions": 2.0, "bonds_to_insulator_cations": 0.0, "bonds_along_the_face": 0.0, "share_with_under_four_bonds": 0.0}, "largest_force_left_ev_angstrom": 0.074, "quench_ps": 13.8, "structure_from_learned_potential": {"lattice_angstrom": [[10.88, 0.0, 0.0], [0.0, 10.88, 0.0], [0.0, 0.0, 32.833]], "sites_fractional": [["Si", 0.0077, 0.02, 0.421], ["Si", 0.3127, 0.2849, 0.4205], ["Si", 0.009, 0.5145, 0.4173], ["Si", 0.2189, 0.718, 0.4188], ["Si", 0.5344, 0.0123, 0.4187], ["Si", 0.7176, 0.2404, 0.4138], ["Si", 0.4973, 0.5004, 0.4033], ["Si", 0.7087, 0.7029, 0.4088], ["Si", 0.1344, 0.3707, 0.3806], ["Si", 0.3834, 0.1215, 0.3775], ["Si", 0.1191, 0.875, 0.3791], ["Si", 0.3607, 0.6292, 0.3714], ["Si", 0.6214, 0.3692, 0.3667], ["Si", 0.8739, 0.1304, 0.3771], ["Si", 0.6249, 0.8706, 0.373], ["Si", 0.8715, 0.6144, 0.3718], ["Si", 0.004, 0.2516, 0.335], ["Si", 0.2487, 0.9986, 0.3355], ["Si", 0.9975, 0.7516, 0.3335], ["Si", 0.2431, 0.4953, 0.332], ["Si", 0.4943, 0.2412, 0.3298], ["Si", 0.7535, 0.0001, 0.3331], ["Si", 0.4946, 0.7517, 0.3315], ["Si", 0.7503, 0.4957, 0.3291], ["Si", 0.125, 0.125, 0.2899], ["Si", 0.375, 0.375, 0.2899], ["Si", 0.125, 0.625, 0.2899], ["Si", 0.375, 0.875, 0.2899], ["Si", 0.625, 0.125, 0.2899], ["Si", 0.875, 0.375, 0.2899], ["Si", 0.625, 0.625, 0.2899], ["Si", 0.875, 0.875, 0.2899], ["Si", 0.0, 0.0, 0.2485], ["Si", 0.25, 0.25, 0.2485], ["Si", 0.0, 0.5, 0.2485], ["Si", 0.25, 0.75, 0.2485], ["Si", 0.5, 0.0, 0.2485], ["Si", 0.75, 0.25, 0.2485], ["Si", 0.5, 0.5, 0.2485], ["Si", 0.75, 0.75, 0.2485], ["Si", 0.125, 0.375, 0.2071], ["Si", 0.375, 0.125, 0.2071], ["Si", 0.125, 0.875, 0.2071], ["Si", 0.375, 0.625, 0.2071], ["Si", 0.625, 0.375, 0.2071], ["Si", 0.875, 0.125, 0.2071], ["Si", 0.625, 0.875, 0.2071], ["Si", 0.875, 0.625, 0.2071], ["Si", 0.0, 0.25, 0.1657], ["Si", 0.25, 0.0, 0.1657], ["Si", 0.0, 0.75, 0.1657], ["Si", 0.25, 0.5, 0.1657], ["Si", 0.5, 0.25, 0.1657], ["Si", 0.75, 0.0, 0.1657], ["Si", 0.5, 0.75, 0.1657], ["Si", 0.75, 0.5, 0.1657], ["Si", 0.125, 0.125, 0.1243], ["Si", 0.375, 0.375, 0.1243], ["Si", 0.125, 0.625, 0.1243], ["Si", 0.375, 0.875, 0.1243], ["Si", 0.625, 0.125, 0.1243], ["Si", 0.875, 0.375, 0.1243], ["Si", 0.625, 0.625, 0.1243], ["Si", 0.875, 0.875, 0.1243], ["Si", 0.0004, 0.9947, 0.0823], ["Si", 0.2421, 0.2606, 0.0837], ["Si", 0.9981, 0.5014, 0.0798], ["Si", 0.2534, 0.7458, 0.0839], ["Si", 0.5035, 0.9945, 0.086], ["Si", 0.7514, 0.2518, 0.083], ["Si", 0.5013, 0.4951, 0.0843], ["Si", 0.7557, 0.7496, 0.0816], ["Si", 0.1181, 0.3748, 0.0359], ["Si", 0.3789, 0.1301, 0.0521], ["Si", 0.1322, 0.8681, 0.0422], ["Si", 0.3728, 0.6132, 0.0439], ["Si", 0.6274, 0.3782, 0.0417], ["Si", 0.8694, 0.12, 0.0423], ["Si", 0.622, 0.8717, 0.0429], ["Si", 0.8815, 0.6329, 0.0359], ["Si", 0.0174, 0.2078, 0.0003], ["Si", 0.2479, 0.0216, 0.0118], ["Si", 0.0368, 0.739, 0.9943], ["Si", 0.2337, 0.5213, 0.9973], ["Si", 0.5089, 0.2303, 0.0081], ["Si", 0.7135, 0.0264, 0.0041], ["Si", 0.5161, 0.7199, 0.0063], ["Si", 0.7283, 0.5226, 0.9999], ["Si", 0.7697, 0.5712, 0.8335], ["O", 0.7456, 0.7173, 0.8293], ["O", 0.3, 0.4694, 0.9541], ["O", 0.1968, 0.2904, 0.5908], ["O", 0.1102, 0.0419, 0.7175], ["Si", 0.9743, 0.7913, 0.5417], ["O", 0.3694, 0.1062, 0.8995], ["O", 0.0536, 0.1835, 0.8717], ["Si", 0.0853, 0.7785, 0.6247], ["O", 0.9424, 0.4234, 0.8961], ["Si", 0.6585, 0.4617, 0.7557], ["O", 0.6725, 0.3263, 0.7372], ["Si", 0.2254, 0.4453, 0.7176], ["O", 0.2667, 0.2228, 0.8355], ["O", 0.9619, 0.2779, 0.58], ["O", 0.7209, 0.1009, 0.8053], ["O", 0.3363, 0.7972, 0.54], ["O", 0.0117, 0.7781, 0.8669], ["O", 0.7413, 0.1999, 0.5783], ["O", 0.7474, 0.3244, 0.4536], ["Si", 0.8095, 0.43, 0.4817], ["Si", 0.33, 0.3302, 0.9383], ["Sc", 0.2043, 0.986, 0.6678], ["Si", 0.624, 0.0641, 0.8407], ["O", 0.4904, 0.1938, 0.7075], ["O", 0.1039, 0.7873, 0.5174], ["O", 0.7582, 0.9804, 0.9598], ["O", 0.5127, 0.9403, 0.4623], ["O", 0.8299, 0.3765, 0.5264], ["O", 0.6833, 0.2407, 0.6588], ["O", 0.3995, 0.6568, 0.6069], ["O", 0.587, 0.859, 0.9178], ["O", 0.115, 0.0921, 0.6023], ["O", 0.0389, 0.8717, 0.6607], ["O", 0.9617, 0.2514, 0.7293], ["Si", 0.8694, 0.0088, 0.5025], ["O", 0.4338, 0.7707, 0.9691], ["O", 0.2046, 0.4942, 0.7646], ["Si", 0.3865, 0.206, 0.8636], ["O", 0.1538, 0.1584, 0.5239], ["O", 0.9842, 0.1964, 0.9511], ["O", 0.8691, 0.6886, 0.6874], ["O", 0.1311, 0.6563, 0.6488], ["O", 0.1446, 0.6793, 0.8117], ["O", 0.7175, 0.8869, 0.7676], ["O", 0.9221, 0.9304, 0.5404], ["Si", 0.0049, 0.7209, 0.821], ["O", 0.6222, 0.6248, 0.9889], ["O", 0.5441, 0.9876, 0.5411], ["O", 0.3456, 0.0927, 0.5661], ["O", 0.8235, 0.8682, 0.898], ["Si", 0.4534, 0.6102, 0.7834], ["O", 0.6286, 0.7719, 0.5126], ["O", 0.5106, 0.165, 0.8404], ["O", 0.8626, 0.4363, 0.6802], ["O", 0.2796, 0.7532, 0.4625], ["O", 0.4497, 0.6567, 0.899], ["Si", 0.0923, 0.166, 0.9184], ["O", 0.5905, 0.9186, 0.833], ["O", 0.7725, 0.7493, 0.4508], ["O", 0.681, 0.0636, 0.8868], ["O", 0.5516, 0.7186, 0.7895], ["Si", 0.599, 0.9172, 0.5027], ["O", 0.9902, 0.7495, 0.5886], ["O", 0.1102, 0.619, 0.4304], ["O", 0.4103, 0.3999, 0.4297], ["O", 0.1362, 0.6287, 0.9838], ["O", 0.2471, 0.9716, 0.4886], ["Si", 0.0672, 0.2374, 0.6105], ["Si", 0.6351, 0.2171, 0.7048], ["Sc", 0.9644, 0.8038, 0.7172], ["O", 0.6603, 0.5626, 0.6587], ["O", 0.625, 0.1301, 0.4284], ["Sc", 0.3389, 0.537, 0.8758], ["O", 0.0222, 0.2581, 0.6556], ["O", 0.5979, 0.6031, 0.4214], ["O", 0.1069, 0.1154, 0.4421], ["Si", 0.0201, 0.1208, 0.7451], ["O", 0.2012, 0.2604, 0.9334], ["O", 0.9482, 0.7778, 0.7815], ["Si", 0.7454, 0.6923, 0.4957], ["Si", 0.2944, 0.9975, 0.9222], ["O", 0.7203, 0.5469, 0.4901], ["O", 0.2978, 0.5611, 0.6954], ["O", 0.9367, 0.4706, 0.4587], ["O", 0.8849, 0.1508, 0.5144], ["O", 0.3015, 0.1362, 0.6629], ["O", 0.0885, 0.4425, 0.6997], ["O", 0.2873, 0.3133, 0.7187], ["O", 0.4295, 0.2737, 0.9684], ["Si", 0.6527, 0.8117, 0.8042], ["Si", 0.2157, 0.1552, 0.569], ["O", 0.8689, 0.7042, 0.5226], ["O", 0.5417, 0.1246, 0.6094], ["Si", 0.6349, 0.2432, 0.6107], ["Si", 0.0342, 0.4703, 0.8597], ["Si", 0.8506, 0.2489, 0.5499], ["O", 0.0785, 0.1496, 0.7905], ["O", 0.4372, 0.9012, 0.6054], ["Si", 0.977, 0.3496, 0.6914], ["O", 0.2116, 0.8376, 0.6054], ["O", 0.1342, 0.1152, 0.0033], ["Si", 0.3508, 0.7854, 0.5905], ["Si", 0.2029, 0.1115, 0.4802], ["O", 0.4078, 0.5415, 0.8238], ["O", 0.008, 0.8143, 0.9516], ["O", 0.1306, 0.7024, 0.7284], ["Si", 0.2021, 0.642, 0.7683], ["O", 0.6101, 0.1301, 0.9932], ["O", 0.1542, 0.5293, 0.8783], ["O", 0.733, 0.523, 0.8787], ["O", 0.5877, 0.3754, 0.5971], ["Si", 0.4568, 0.7862, 0.9204], ["O", 0.7437, 0.5616, 0.7344], ["O", 0.1486, 0.0268, 0.9191], ["O", 0.302, 0.2145, 0.4649], ["O", 0.4178, 0.3663, 0.6555], ["O", 0.0632, 0.3677, 0.826], ["O", 0.888, 0.6439, 0.9227], ["O", 0.7113, 0.473, 0.8034], ["Si", 0.2419, 0.8281, 0.5035], ["Si", 0.7822, 0.5657, 0.6858], ["O", 0.3265, 0.9995, 0.9702], ["Si", 0.708, 0.9441, 0.9151], ["O", 0.9409, 0.9656, 0.4615], ["Si", 0.7584, 0.031, 0.7626], ["Si", 0.2263, 0.6902, 0.6854], ["O", 0.7283, 0.9819, 0.4931], ["Si", 0.3741, 0.251, 0.6821], ["O", 0.3903, 0.3402, 0.8915], ["O", 0.3407, 0.6907, 0.7655], ["Si", 0.8332, 0.5086, 0.9148], ["Si", 0.1166, 0.2285, 0.829], ["Sc", 0.5062, 0.505, 0.6295], ["O", 0.342, 0.8699, 0.9037], ["O", 0.9051, 0.0244, 0.7544], ["O", 0.7772, 0.4586, 0.9571], ["O", 0.2879, 0.8222, 0.6838], ["O", 0.5154, 0.5042, 0.7555], ["O", 0.9336, 0.5751, 0.8338], ["Si", 0.4709, 0.0267, 0.5817], ["O", 0.6977, 0.0938, 0.7238], ["Si", 0.9356, 0.7793, 0.9094]]}, "structure_after_r2scan": {"lattice_angstrom": [[10.88, 0.0, 0.0], [0.0, 10.88, 0.0], [0.0, 0.0, 32.833]], "sites_fractional": [["Si", 0.0103, 0.0238, 0.419], ["Si", 0.3153, 0.289, 0.4181], ["Si", 0.0113, 0.5166, 0.4153], ["Si", 0.2195, 0.721, 0.4166], ["Si", 0.5377, 0.0166, 0.4164], ["Si", 0.7197, 0.2457, 0.4119], ["Si", 0.4989, 0.5041, 0.4012], ["Si", 0.7109, 0.7059, 0.4066], ["Si", 0.1371, 0.3726, 0.3799], ["Si", 0.3841, 0.1234, 0.3766], ["Si", 0.119, 0.8771, 0.3782], ["Si", 0.3613, 0.6325, 0.3702], ["Si", 0.6224, 0.3721, 0.3652], ["Si", 0.8755, 0.1342, 0.3762], ["Si", 0.6265, 0.8733, 0.3716], ["Si", 0.8728, 0.6156, 0.3707], ["Si", 0.0061, 0.2538, 0.3342], ["Si", 0.2494, 0.0001, 0.3347], ["Si", 0.9987, 0.7521, 0.3326], ["Si", 0.2445, 0.4968, 0.3314], ["Si", 0.4956, 0.2421, 0.3292], ["Si", 0.7552, 0.0024, 0.3324], ["Si", 0.4961, 0.7532, 0.3307], ["Si", 0.7518, 0.4973, 0.3282], ["Si", 0.125, 0.125, 0.2899], ["Si", 0.375, 0.375, 0.2899], ["Si", 0.125, 0.625, 0.2899], ["Si", 0.375, 0.875, 0.2899], ["Si", 0.625, 0.125, 0.2899], ["Si", 0.875, 0.375, 0.2899], ["Si", 0.625, 0.625, 0.2899], ["Si", 0.875, 0.875, 0.2899], ["Si", 0.0, 0.0, 0.2485], ["Si", 0.25, 0.25, 0.2485], ["Si", 0.0, 0.5, 0.2485], ["Si", 0.25, 0.75, 0.2485], ["Si", 0.5, 0.0, 0.2485], ["Si", 0.75, 0.25, 0.2485], ["Si", 0.5, 0.5, 0.2485], ["Si", 0.75, 0.75, 0.2485], ["Si", 0.125, 0.375, 0.2071], ["Si", 0.375, 0.125, 0.2071], ["Si", 0.125, 0.875, 0.2071], ["Si", 0.375, 0.625, 0.2071], ["Si", 0.625, 0.375, 0.2071], ["Si", 0.875, 0.125, 0.2071], ["Si", 0.625, 0.875, 0.2071], ["Si", 0.875, 0.625, 0.2071], ["Si", 0.0, 0.25, 0.1657], ["Si", 0.25, 0.0, 0.1657], ["Si", 0.0, 0.75, 0.1657], ["Si", 0.25, 0.5, 0.1657], ["Si", 0.5, 0.25, 0.1657], ["Si", 0.75, 0.0, 0.1657], ["Si", 0.5, 0.75, 0.1657], ["Si", 0.75, 0.5, 0.1657], ["Si", 0.125, 0.125, 0.1243], ["Si", 0.375, 0.375, 0.1243], ["Si", 0.125, 0.625, 0.1243], ["Si", 0.375, 0.875, 0.1243], ["Si", 0.625, 0.125, 0.1243], ["Si", 0.875, 0.375, 0.1243], ["Si", 0.625, 0.625, 0.1243], ["Si", 0.875, 0.875, 0.1243], ["Si", 0.9995, 0.9966, 0.0817], ["Si", 0.2418, 0.2606, 0.0833], ["Si", 0.9977, 0.5028, 0.0793], ["Si", 0.252, 0.7474, 0.0833], ["Si", 0.5022, 0.9962, 0.0856], ["Si", 0.7505, 0.253, 0.0823], ["Si", 0.5002, 0.4963, 0.0834], ["Si", 0.755, 0.7507, 0.0813], ["Si", 0.1188, 0.3769, 0.0348], ["Si", 0.3783, 0.1317, 0.0507], ["Si", 0.1321, 0.8714, 0.0408], ["Si", 0.3723, 0.6162, 0.0426], ["Si", 0.6269, 0.3803, 0.0401], ["Si", 0.869, 0.1222, 0.0407], ["Si", 0.6218, 0.8741, 0.0423], ["Si", 0.8811, 0.6349, 0.0348], ["Si", 0.018, 0.2109, 0.9983], ["Si", 0.2477, 0.0252, 0.0095], ["Si", 0.0367, 0.7415, 0.9931], ["Si", 0.2321, 0.5255, 0.9959], ["Si", 0.5077, 0.2327, 0.0066], ["Si", 0.711, 0.0294, 0.0028], ["Si", 0.5167, 0.7234, 0.0052], ["Si", 0.7276, 0.5266, 0.9981], ["Si", 0.7727, 0.5831, 0.8311], ["O", 0.7495, 0.7297, 0.8272], ["O", 0.2985, 0.4743, 0.9524], ["O", 0.2042, 0.2999, 0.5836], ["O", 0.1114, 0.0539, 0.7147], ["Si", 0.9802, 0.7996, 0.5395], ["O", 0.3672, 0.1084, 0.8955], ["O", 0.0535, 0.192, 0.8689], ["Si", 0.091, 0.7882, 0.6224], ["O", 0.9444, 0.435, 0.8938], ["Si", 0.6602, 0.4762, 0.7523], ["O", 0.6737, 0.3404, 0.7339], ["Si", 0.2279, 0.4606, 0.7177], ["O", 0.2677, 0.2348, 0.8331], ["O", 0.9645, 0.293, 0.5796], ["O", 0.7223, 0.1139, 0.8037], ["O", 0.3423, 0.8058, 0.5371], ["O", 0.0112, 0.7886, 0.8651], ["O", 0.7456, 0.2089, 0.5772], ["O", 0.748, 0.3309, 0.4516], ["Si", 0.8113, 0.4361, 0.4797], ["Si", 0.3295, 0.3353, 0.9369], ["Sc", 0.2084, 0.9979, 0.6661], ["Si", 0.6251, 0.0752, 0.839], ["O", 0.4904, 0.2077, 0.7054], ["O", 0.1089, 0.799, 0.5148], ["O", 0.7554, 0.9842, 0.9583], ["O", 0.5198, 0.9448, 0.4602], ["O", 0.8308, 0.3842, 0.5246], ["O", 0.6826, 0.2504, 0.6565], ["O", 0.4035, 0.6663, 0.6039], ["O", 0.5854, 0.8671, 0.9139], ["O", 0.1168, 0.1064, 0.6], ["O", 0.0446, 0.882, 0.6582], ["O", 0.9632, 0.2606, 0.7236], ["Si", 0.8747, 0.0187, 0.5018], ["O", 0.4371, 0.7793, 0.9679], ["O", 0.2167, 0.5101, 0.7647], ["Si", 0.3862, 0.2137, 0.8618], ["O", 0.1532, 0.1563, 0.5201], ["O", 0.9836, 0.2036, 0.9487], ["O", 0.8759, 0.698, 0.6834], ["O", 0.1373, 0.6673, 0.647], ["O", 0.1476, 0.6974, 0.8098], ["O", 0.7233, 0.9003, 0.7654], ["O", 0.9249, 0.9375, 0.5394], ["Si", 0.0063, 0.7327, 0.8192], ["O", 0.6214, 0.6285, 0.9863], ["O", 0.5487, 0.998, 0.5384], ["O", 0.3457, 0.0951, 0.5623], ["O", 0.8238, 0.8787, 0.8958], ["Si", 0.4586, 0.6247, 0.7814], ["O", 0.6377, 0.782, 0.5113], ["O", 0.5108, 0.1747, 0.8382], ["O", 0.8684, 0.4475, 0.6752], ["O", 0.2829, 0.7544, 0.4602], ["O", 0.4519, 0.6619, 0.8985], ["Si", 0.0914, 0.1723, 0.9159], ["O", 0.592, 0.9306, 0.8297], ["O", 0.7749, 0.7562, 0.4482], ["O", 0.6817, 0.0724, 0.8849], ["O", 0.5606, 0.7303, 0.7851], ["Si", 0.6062, 0.9264, 0.5007], ["O", 0.997, 0.7563, 0.5862], ["O", 0.1111, 0.6222, 0.4282], ["O", 0.413, 0.4032, 0.4273], ["O", 0.135, 0.6316, 0.9806], ["O", 0.2557, 0.9756, 0.4835], ["Si", 0.0778, 0.255, 0.6072], ["Si", 0.6355, 0.2292, 0.7028], ["Sc", 0.9672, 0.8116, 0.715], ["O", 0.6674, 0.5742, 0.6531], ["O", 0.6266, 0.1354, 0.4258], ["Sc", 0.3431, 0.5443, 0.8742], ["O", 0.0505, 0.2906, 0.6527], ["O", 0.6002, 0.6065, 0.419], ["O", 0.1141, 0.1188, 0.4377], ["Si", 0.0226, 0.1344, 0.7423], ["O", 0.2018, 0.2657, 0.9298], ["O", 0.9502, 0.7861, 0.7787], ["Si", 0.752, 0.7005, 0.4935], ["Si", 0.2917, 0.0019, 0.9195], ["O", 0.725, 0.5555, 0.4876], ["O", 0.3007, 0.5729, 0.6939], ["O", 0.9395, 0.4729, 0.4567], ["O", 0.8916, 0.1601, 0.5142], ["O", 0.304, 0.1495, 0.6597], ["O", 0.086, 0.4638, 0.7039], ["O", 0.2847, 0.3265, 0.7153], ["O", 0.4285, 0.2758, 0.9665], ["Si", 0.6577, 0.8245, 0.8019], ["Si", 0.2169, 0.1603, 0.5649], ["O", 0.8782, 0.7112, 0.5191], ["O", 0.5408, 0.1372, 0.6058], ["Si", 0.6366, 0.2531, 0.6084], ["Si", 0.0358, 0.481, 0.8575], ["Si", 0.855, 0.2591, 0.5491], ["O", 0.0834, 0.166, 0.7868], ["O", 0.4422, 0.9104, 0.6026], ["Si", 0.9848, 0.367, 0.689], ["O", 0.2162, 0.8473, 0.6023], ["O", 0.135, 0.1178, 0.9987], ["Si", 0.3553, 0.7953, 0.5876], ["Si", 0.2078, 0.1147, 0.4766], ["O", 0.4157, 0.5579, 0.8223], ["O", 0.0076, 0.8191, 0.9504], ["O", 0.1369, 0.7157, 0.7268], ["Si", 0.2085, 0.6583, 0.7674], ["O", 0.6069, 0.1316, 0.9906], ["O", 0.1581, 0.5395, 0.8744], ["O", 0.7345, 0.5297, 0.8753], ["O", 0.5903, 0.3848, 0.5938], ["Si", 0.4567, 0.793, 0.9192], ["O", 0.7446, 0.5728, 0.7292], ["O", 0.1462, 0.0323, 0.9155], ["O", 0.3053, 0.2204, 0.4628], ["O", 0.4205, 0.3786, 0.6529], ["O", 0.0627, 0.3788, 0.8234], ["O", 0.8842, 0.6536, 0.9195], ["O", 0.7161, 0.4888, 0.7992], ["Si", 0.2476, 0.8344, 0.5005], ["Si", 0.7872, 0.5761, 0.6813], ["O", 0.3246, 0.0055, 0.9673], ["Si", 0.7068, 0.9517, 0.9133], ["O", 0.9475, 0.9748, 0.461], ["Si", 0.7609, 0.0452, 0.761], ["Si", 0.2306, 0.7022, 0.684], ["O", 0.734, 0.9939, 0.491], ["Si", 0.3747, 0.2646, 0.6797], ["O", 0.3917, 0.346, 0.89], ["O", 0.3465, 0.7081, 0.7641], ["Si", 0.8323, 0.5173, 0.9124], ["Si", 0.1177, 0.2403, 0.8269], ["Sc", 0.5109, 0.5153, 0.6261], ["O", 0.3396, 0.8728, 0.9019], ["O", 0.9073, 0.0406, 0.7526], ["O", 0.7756, 0.4661, 0.9544], ["O", 0.2921, 0.8342, 0.6812], ["O", 0.517, 0.5184, 0.7524], ["O", 0.9368, 0.5863, 0.8311], ["Si", 0.4736, 0.0359, 0.5786], ["O", 0.6985, 0.1065, 0.722], ["Si", 0.9347, 0.7886, 0.9079]]}, "definitions": "The barrier for holes is the channel's valence edge less the insulator's, and that for electrons is the insulator's conduction edge less the channel's. By our own rule, the glass's valence edge passes over one filled level for every 20 anions, which in oxides usually puts it 0.2 to 0.7 eV under the highest, and with nitrogen can put it further. Its conduction edge passes over up to as many empty levels that are spread over fewer than ten atoms.", "run_times": ["r²SCAN and HSE06 on the channel's crystal in our DFT code (8 atoms): 26 s on 16 vCPUs (Intel Xeon).", "melt, quench and vibrations of the glass with PET-MAD, 6 runs (115 atoms): 929 to 3,135 s each on 4 vCPUs (AMD EPYC, Intel Xeon).", "r²SCAN relaxation of the glass in our DFT code, 6 runs (115 atoms): 183 to 496 s each on 16 vCPUs (AMD EPYC, Intel Xeon).", "levels of the glass in our DFT code, once with HSE06 and twice with dielectric-dependent PBE0, 6 runs (115 atoms): 244 to 432 s each on 16 vCPUs (AMD EPYC, Intel Xeon).", "melt and quench of the insulator on the channel with PET-MAD, 10 runs (231 atoms): 555 to 1,466 s each on 16 vCPUs (AMD EPYC, Intel Xeon).", "r²SCAN relaxation of the stack in our DFT code, 10 runs (231 atoms): 99 to 175 s each on 16 vCPUs (AMD EPYC, Intel Xeon)."]}